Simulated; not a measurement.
{"film": "amorphous HfO₂", "guest": "La", "method": "Plane-wave PAW DFT in our DFT code, at Γ, in fixed periodic cells with one added atom of the guest. Many starts were proposed by a learned potential, and r²SCAN found every structure here, with a cutoff of 330 eV, coarse grids and a held total spin. Energies are single points at those structures, with a free spin and the program's search for lower electronic states, in r²SCAN, r²SCAN+rVV10 and PBEsol at 570 eV, and in HSE06 and DD-PBE0 at 510 eV. (The cutoffs are smooth, and the program's warnings quote their upper ends, 10% higher.) Another method may prefer another site, spin or path than r²SCAN's. DD-PBE0 is PBE0 with 1/ε∞ of exact exchange, here 0.23. A full shell with a wide gap was tested for a magnetic state only in r²SCAN. There is no spin–orbit coupling, and no thermal or zero-point term. A cell's highest filled and lowest empty Kohn–Sham levels are given where they lie at the guest, shifted for its images, which can put them outside the gap.", "cells": "The film is modelled by 6 periodic cells, with no surface, which were chosen from 12 for a low energy and a wide gap. First the learned potential PET-MAD-S 1.6 quenched them from the melt at a median rate of about 70 K/ps, with springs to keep hot anions from pairing. r²SCAN, in an earlier build of our DFT code, then aged each by keeping whichever of over 100 local disturbances lowered it, and r²SCAN+rVV10 relaxed it to zero stress. This record uses 4 of them.", "check_against_measurements": "We found no measured energy of solution or charge level to check these against. Ten ions' bonds in silica, two silicate glasses and As₂Se₃ were a mean of 3.7% from those in X-ray absorption, and mostly too long, which missed our mark of 3%. The measured ions have compensating charges nearby, which these lack, and six are in a glass of another composition.", "known_errors": "Cells scatter by a median 0.14 eV, and in 10 trials another seed's first search moved the stablest energy by a mean of 0.15 eV (each about 6% of a typical one), and at worst by 0.65 eV. In cells four times as large, 9 energies at charge +1 moved by a mean of 0.02 eV (about 1%), 16 at +2 by 0.10 eV (2%), and 10 at higher charges by 0.25 eV (5%), and at worst by 0.53 eV. About a tenth of charged sites have a potential that is centred away from the guest, and can be further off. VASP's r²SCAN, at the same structures, differed from 21 energies of solution by a mean of 0.04 eV (1.5%). A search twice as hard found a site over 0.1 eV lower for 16 of 81 charges, and ended that much higher for 3. Real films have rarer and deeper sites, and other defects, than a few small cells do, and their density may differ.", "film_alone": {"atoms_in_a_cell": {"Hf": 36, "O": 72}, "density_g_per_cm3": 9.71, "r²SCAN_permittivity_at_Γ_as_a_median_of_three_cells": {"static": 19.0, "optical": 4.43}, "gap_at_Γ_eV": {"r²SCAN": 4.46, "r²SCAN+rVV10": 4.43, "PBEsol": 3.91, "HSE06": 5.57, "DD-PBE0": 6.14}}, "definitions": "An energy of solution is that of moving one atom from its own crystal (fcc La, relaxed in each semilocal method on a dense mesh), or from the vacuum, to the lowest site found in a cell. Any electrons go to or from the middle of that method's gap. A real contact sets another Fermi level, and each eV higher adds the charge × 1 eV, so a negative energy needn't mean that the metal dissolves. A charge is the whole cell's, and needn't be the guest's oxidation state. Its images are corrected by Kumagai and Oba's scheme. Charges from 0 to +3 were tried. A learned potential relaxed over 100 starts in a cell, in its voids and its bonds, and at each charge r²SCAN relaxed the lowest few and some others. In cell 2 r²SCAN also started from low sites found there for Sc, Pt and Zr. In cell 3 r²SCAN also started from low sites found there for Tl, Mo and Rh. In cell 4 r²SCAN also started from low sites found there for Bi, Y and In. The guest replaces no atom, so a slow reaction with the film could end lower. A charge has values only if r²SCAN leaves no loose electron, hole or spin in the film in at least half of the cells, though the film's own bonds may take up or give a pair of electrons. A level under 0 or over the gap lies in a band. Two of the film's atoms count as bonded up to 0.33 Å over their covalent radii's sum, unless both are Si, Ge, B or P and they share two or more N, O or C neighbours. A bond is listed as broken or made only if their distance also changes by over 0.5 Å, and a metal's contacts with metals, Si or Ge aren't listed.", "stablest_charge_at_mid-gap": {"r²SCAN": "+3", "r²SCAN+rVV10": "+3", "PBEsol": "+3", "HSE06": "+3", "DD-PBE0": "+3"}, "its_mean_energy_of_solution_eV": {"from_its_crystal": {"r²SCAN": -4.5, "r²SCAN+rVV10": -4.88, "PBEsol": -4.35}, "from_the_free_atom": {"r²SCAN": -8.42, "r²SCAN+rVV10": -9.1, "PBEsol": -9.1, "HSE06": -8.71, "DD-PBE0": -8.7}}, "references'_moments_μB": {"the_free_atom": {"r²SCAN": 3.0, "r²SCAN+rVV10": 3.0, "PBEsol": 1.0, "HSE06": 1.0, "DD-PBE0": 1.0}}, "methods_agree_on": {"the_sign_from_its_crystal": true, "the_sign_from_the_free_atom": true}, "by_charge": {"+3": {"mean_from_its_crystal_eV": {"r²SCAN": -4.5, "r²SCAN+rVV10": -4.88, "PBEsol": -4.35}, "mean_from_the_free_atom_eV": {"r²SCAN": -8.42, "r²SCAN+rVV10": -9.1, "PBEsol": -9.1, "HSE06": -8.71, "DD-PBE0": -8.7}, "r²SCAN_lowest_sites": {"cell 2": {"from_its_crystal_eV": -4.35, "charge_correction_in_that_eV": 0.76, "film's_bonds_changed": {"broken": {"Hf–O": 14}, "made": {"Hf–O": 16}}, "neighbours_Å": "O 2.32, O 2.32, O 2.44, O 2.54, O 2.55, O 2.55, O 2.56, O 2.74, O 3.04, O 3.21", "guest's_Bader_charge_e": 2.17, "cell's_moment_μB": 0, "atoms_within_3.6_Å_of_the_guest_xyz": "O 1.61 -1.29 1.07; O -0.87 -1.32 1.69; O 0.52 -1.79 -1.58; O -2.31 0.93 0.49; O 1.70 1.90 -0.04; O 0.06 1.31 2.19; O -1.95 -1.49 -0.75; O 0.45 0.91 -2.54; O 2.64 -0.81 -1.27; O -0.44 3.18 0.19; Hf -3.00 0.17 -1.28; Hf 0.52 2.83 -1.75; Hf 2.04 -2.75 -0.49; O 0.22 -3.41 0.60; Hf -1.68 2.57 1.78; Hf 1.75 -0.61 -3.08; O -2.15 2.05 -2.03"}, "cell 3": {"from_its_crystal_eV": -4.55, "charge_correction_in_that_eV": 0.98, "film's_bonds_changed": "none", "neighbours_Å": "O 2.35, O 2.38, O 2.49, O 2.49, O 2.62, O 2.65, O 2.72, O 3.11", "guest's_Bader_charge_e": 2.18, "cell's_moment_μB": 0, "atoms_within_3.6_Å_of_the_guest_xyz": "O 0.78 -2.16 0.48; O -1.73 -1.19 1.12; O 0.70 0.73 -2.27; O -1.72 -0.61 -1.70; O 1.17 0.63 2.26; O -1.30 1.19 1.97; O 0.43 2.67 0.31; O 2.54 1.71 -0.52; Hf 1.00 2.60 -1.72; Hf 0.01 -2.30 2.54; Hf 2.31 2.13 1.46; O -1.11 2.60 -2.11; Hf -2.74 1.31 -1.86; Hf -3.11 -1.79 -0.24"}, "cell 4": {"from_its_crystal_eV": -6.17, "charge_correction_in_that_eV": 0.69, "film's_bonds_changed": {"broken": {"Hf–O": 15}, "made": {"Hf–O": 17}}, "neighbours_Å": "O 2.31, O 2.34, O 2.38, O 2.46, O 2.61, O 2.75", "guest's_Bader_charge_e": 2.22, "cell's_moment_μB": 0, "atoms_within_3.6_Å_of_the_guest_xyz": "O 2.22 -0.27 -0.59; O -0.75 -2.11 -0.69; O -0.93 0.70 -2.08; O -1.41 1.92 0.59; O 1.36 2.14 0.62; O -0.69 -1.78 1.98; O 1.80 -0.95 2.69; O -1.04 0.36 3.29; Hf 2.98 1.74 -0.55; Hf -2.02 -2.84 0.78; O 1.67 2.22 -2.26"}}}}, "charges_with_no_value": {"0": "In r²SCAN an electron lies in the film, away from the guest, in most or all of the cells.", "+1": "In r²SCAN an electron lies in the film, away from the guest, in most or all of the cells.", "+2": "In r²SCAN an electron lies in the film, away from the guest, in most or all of the cells."}, "run_times": ["the guest's starting places, by geometry alone, 4 runs: 4 to 7 s each on 4 vCPUs (AMD EPYC, AMD EPYC 9755).", "relaxations with a learned potential, and not DFT, 32 runs (109 atoms): 6 to 34 s each on one shared H100.", "relaxations at each charge, in r²SCAN at the searches' cutoff, in our DFT code (109 atoms): 59 s on one H200.", "relaxations at each charge, in r²SCAN at the searches' cutoff, in our DFT code, 6 runs (109 atoms): 1 to 638 s each on 4 vCPUs (AMD EPYC, AMD EPYC 9755).", "single points in r²SCAN, then r²SCAN+rVV10, then PBEsol, with the search for lower states, in our DFT code, 8 runs (108 to 109 atoms): 108 to 207 s each on 8 vCPUs (AMD EPYC, AMD EPYC 9755).", "single points in HSE06, then DD-PBE0, with the search for lower states, in our DFT code, 5 runs (108 to 109 atoms): 16 to 29 s each on one H200.", "relaxations of the film with the guest taken out, in r²SCAN at the searches' cutoff, in our DFT code, 6 runs (108 atoms): 111 to 480 s each on 4 vCPUs (AMD EPYC, AMD EPYC 9755).", "single points in r²SCAN, with the search for lower states, in our DFT code, 5 runs (108 atoms): 64 to 297 s each on 8 vCPUs (AMD EPYC, AMD EPYC 9755).", "relaxations at each charge, in r²SCAN at the searches' cutoff, in our DFT code, 3 runs (109 atoms): 56 to 80 s each on one H100.", "single points in HSE06, then DD-PBE0, with the search for lower states, in our DFT code, 3 runs (109 atoms): 18 to 20 s each on one H100.", "the free atom in r²SCAN, in our DFT code (1 atoms): 119 s on 8 vCPUs (AMD EPYC).", "the free atom in r²SCAN+rVV10, in our DFT code (1 atoms): 150 s on 8 vCPUs (AMD EPYC).", "the free atom in PBEsol, in our DFT code (1 atoms): 238 s on 8 vCPUs (AMD EPYC).", "the free atom in HSE06, in our DFT code (1 atoms): 66 s on 8 vCPUs (AMD EPYC).", "the free atom in DD-PBE0, in our DFT code (1 atoms): 69 s on 8 vCPUs (AMD EPYC).", "the guest's own crystal, relaxed in r²SCAN, in our DFT code (1 atoms): 37 s on 8 vCPUs (AMD EPYC).", "the guest's own crystal, relaxed in r²SCAN+rVV10, in our DFT code (1 atoms): 22 s on 8 vCPUs (AMD EPYC).", "the guest's own crystal, relaxed in PBEsol, in our DFT code (1 atoms): 11 s on 8 vCPUs (AMD EPYC)."]}